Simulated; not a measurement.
{"formula": "Sc2Zn5Ga", "space_group": "Cmcm", "property": "relaxed structure and formation energy", "method": {"name": "r²SCAN", "program": "dft", "known_error": "On alloys and other crystals with few anions or none in our tests, it missed measured formation enthalpies by 0.05 eV per atom and volumes by 1.5% on average. Its competing phases and elements may have used any of our builds. Put on one zero, their energies agreed within 0.13 meV per atom in nine of ten, but about one magnetic run in fifty ended in another state."}, "notes": ["The hull is built from a list of measured and predicted phases of these elements, in the same method. Most of those were relaxed by a learned potential and then loosely by DFT, which in a few left the potential's cell as it was.", "In our tests the cohesive energies of 22 transition metals missed by 0.4 eV per atom on average, and a compound carries its elements' errors in proportion.", "The states at the Fermi level are averaged over about 0.1 eV.", "A label such as Sc1 counts that element's sites, in the structure's order.", "The formation energy is relative to hcp Sc (ferromagnetic in r²SCAN, unlike the real metal; the moments lower that metal by about 40 meV per Sc atom), hcp Zn and α-Ga.", "Our list of phases has no other structure of this formula, so none was compared."], "values": {"formation_energy_eV_per_atom": -0.374, "energy_above_hull_meV_per_atom": 52, "cohesive_energy_eV_per_atom": 2.66, "band_gap_eV": 0.0, "states_at_fermi_level_per_eV_per_atom": 0.48, "unenhanced_sommerfeld_coefficient_mJ_per_K2_per_mol_of_atoms": 1.12, "density_g_per_cm3": 6.01, "volume_Å3_per_atom": 16.79, "magnetic_order": "none", "dimensions_of_bonding": 3, "is_polar": false, "nearest_neighbours_Å": {"Zn–Ga": 2.41, "Zn–Zn": 2.45, "Sc–Zn": 2.9}, "neighbours": {"Sc1": "10 Zn (4 at 2.99, 2 at 3.09 and 4 at 3.43 Å), 4 Ga at 3.06 Å and 2 Sc at 3.62 Å", "Sc2": "11 Zn at 2.90 to 3.08 Å, 2 Ga at 2.99 Å and 2 Sc at 3.62 Å [2 more Zn at 3.49 Å]", "Zn1": "1 Ga at 2.41 Å, 6 Zn (2 at 2.45 and 4 at 2.70 Å) and 5 Sc (1 at 3.01 and 4 at 3.43 Å) [distorted cuboctahedron]", "Zn2": "6 Zn at 2.46 to 2.70 Å and 4 Sc (2 at 2.97, 1 at 3.08 and 1 at 3.09 Å)", "Zn3": "1 Ga at 2.43 Å, 4 Zn (1 at 2.45, 2 at 2.46 and 1 at 2.57 Å) and 4 Sc (2 at 2.90 and 2 at 2.99 Å)", "Ga": "3 Zn (1 at 2.41 and 2 at 2.43 Å) and 6 Sc (2 at 2.99 and 4 at 3.06 Å)"}, "lowest_mixture_of_other_formulas": [{"formula": "ScZnGa", "space_group": "P6_3mc", "share_of_atoms": 0.375, "formation_energy_eV_per_atom": -0.617, "structure_is_from": "our own calculations"}, {"formula": "ScZn3", "space_group": "Pnma", "share_of_atoms": 0.312, "formation_energy_eV_per_atom": -0.359, "structure_is_by_analogy": true}, {"formula": "Sc3Zn17", "space_group": "Im-3", "share_of_atoms": 0.312, "formation_energy_eV_per_atom": -0.263, "structure_is_from": "the Materials Project"}], "energy_above_that_mixture_meV_per_atom": 52}, "structure": {"cell": {"a": 4.068, "b": 15.21, "c": 8.685}, "sites": [["Sc", "4a", 0, 0, 0], ["Sc", "4c", 0, 0.1903, 0.25], ["Zn", "4c", 0, 0.3881, 0.25], ["Zn", "8f", 0, 0.194, 0.6046], ["Zn", "8f", 0, 0.357, 0.5265], ["Ga", "4c", 0, 0.5466, 0.25]], "relaxed_in": "r²SCAN", "before_relaxation": {"source": "a calculated one from the Alexandria database", "space_group": "Cmcm", "cell": {"a": 3.9, "b": 15.856, "c": 8.927}, "sites": [["Sc", "4a", 0, 0, 0], ["Sc", "4c", 0, 0.1873, 0.25], ["Zn", "4c", 0, 0.3861, 0.25], ["Zn", "8f", 0, 0.2015, 0.6023], ["Zn", "8f", 0, 0.3625, 0.5291], ["Ga", "4c", 0, 0.5415, 0.25]]}}, "notes_on_the_results": {"notes": ["DFT reaches this structure both by itself and after a learned potential has taken the relaxation's first steps. No distortion of lower symmetry was looked for, except any that an order of spins or orbitals brings, so the crystal may be unstable against one.", "No lower state came from starting with parallel or opposed spins."]}, "run_times": {"relaxation_and_ground_state": ["The learned potential PET-MAD, first guess at the structure, which DFT may not use (16 atoms): 17 s on 4 vCPUs (AMD EPYC).", "r²SCAN single point, 8 runs (16 atoms): from 18 s (108 k-points, light settings) to 52 s (108 k-points, spin-polarised, light settings) on 4 vCPUs (Intel Xeon), summing to 4.0 min.", "r²SCAN single point, 5 runs: from 10 s (32 atoms, 72 k-points, spin-polarised, light settings) to 26 s (16 atoms, 108 k-points, spin-polarised, light settings) on 16 vCPUs, summing to 85 s.", "r²SCAN relaxation, 3 runs (16 atoms): from 6 s (81 k-points, 7 steps) to 22 s (160 k-points, 5 steps) on 16 vCPUs, summing to 43 s.", "r²SCAN single point with band energies (16 atoms, 192 k-points, bands at 168 k-points): 14 s on 16 vCPUs (AMD EPYC).", "Together these used 55 vCPU-minutes."]}}